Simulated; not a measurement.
{"formula": "CaMgSiO4", "space_group": "Pnma", "property": "a first look at the mean thermal expansion and, from orthorhombic up, each axis's", "method": {"name": "quasi-harmonic phonons in a learned potential, starting from the crystal as relaxed in r²SCAN", "program": "the learned potential PET-OMat", "settings": {"potential": "PET-OMat"}, "run_in": "PET-OMat", "by_quantity": ["bulk modulus: PET-OMat, Reuss's bound at 300 K, on a structure that the potential relaxed and DFT didn't", "Grüneisen parameter: PET-OMat, quasi-harmonic to first order, on a structure that the potential relaxed and DFT didn't, at 300 K", "heat capacity: PET-OMat, quasi-harmonic to first order, at constant pressure, on a structure that the potential relaxed and DFT didn't, at 300 K", "linear thermal expansion: PET-OMat, quasi-harmonic to first order, on a structure that the potential relaxed and DFT didn't, at 300 K; a mean over directions", "mean linear thermal expansion: PET-OMat, quasi-harmonic to first order, on a structure that the potential relaxed and DFT didn't; a mean over directions"], "in_general": "The potential, not DFT, relaxes the crystal, whose phonons are calculated with it pulled and pushed. Grüneisen's relation gives the expansion, at the volume of 0 K. A potential's phonons can change erratically with strain. Which axis expands most is often wrong. The potential gives the forces and stresses. Our own scripts relax the crystal and take its compliance and force constants by finite differences, phonopy interpolates those, and the scripts sum over the modes.", "caveats": ["The phonons are on a dense mesh, with the crystal pulled and pushed a little. The axes are those of its cell in Pnma, with a = 11.21, b = 6.43 and c = 4.87 Å. The values along them are very unsure: the length of our pulls alone can part two equivalent directions by 10 × 10⁻⁶/K, as it did when hcp Zr was treated as orthorhombic. It leaves out electrons, spins, defects, melting and other changes of phase, and any anharmonicity beyond the modes' shift with strain.", "This first-order formula was chosen here over the full quasi-harmonic one because it matched measured expansions better, and this crystal may have been among those compared."]}, "values": {"mean_linear_thermal_expansion_at_300_K_by_a_learned_potential_in_10⁻⁶/K": 10.5, "mean_linear_thermal_expansion_from_300_to_1000_K_by_a_learned_potential_in_10⁻⁶/K": 12.3, "mean_Grüneisen_parameter_at_300_K_by_a_learned_potential": 1.27, "thermal_pressure_coefficient_at_300_K_by_a_learned_potential_in_MPa/K": 2.99, "Reuss_bulk_modulus_at_300_K_by_a_learned_potential_in_GPa": "91.9 (and 98.8 at 0 K without vibrations)", "heat_capacity_at_constant_pressure_at_300_K_by_a_learned_potential_in_J/(K·mol_of_atoms)": 18.1, "thermal_expansion_along_a_at_300_K_by_a_learned_potential_in_10⁻⁶/K": 7.8, "thermal_expansion_along_b_at_300_K_by_a_learned_potential_in_10⁻⁶/K": 15.0, "thermal_expansion_along_c_at_300_K_by_a_learned_potential_in_10⁻⁶/K": 8.9}, "structure": {"cell": {"a": 11.091, "b": 6.366, "c": 4.815}, "sites": [["Ca", "4c", 0.2236, 0.25, 0.4777], ["Mg", "4a", 0, 0, 0], ["Si", "4c", 0.4194, 0.25, 0.911], ["O", "4c", 0.0518, 0.25, 0.7476], ["O", "4c", 0.4232, 0.25, 0.2469], ["O", "8d", 0.1469, 0.5448, 0.2723]], "relaxed_in": "r²SCAN", "starting_structure": "a measured one from the Crystallography Open Database"}, "notes_on_the_results": {"notes": ["Thermal expansion, quasi-harmonic to first order, in the learned potential PET-OMat, which learned PBE. The potential itself relaxed the crystal, to 12.54 Å³ per atom, and every value here is for that structure, which DFT didn't relax. The phonons are on a dense mesh, with the crystal pulled and pushed a little. The axes are those of its cell in Pnma, with a = 11.21, b = 6.43 and c = 4.87 Å. The values along them are very unsure: the length of our pulls alone can part two equivalent directions by 10 × 10⁻⁶/K, as it did when hcp Zr was treated as orthorhombic. It leaves out electrons, spins, defects, melting and other changes of phase, and any anharmonicity beyond the modes' shift with strain.", "At 300 K the mean linear coefficient is 10.5 × 10⁻⁶/K: 7.8 along a, 15.0 along b and 8.9 along c. The mean coefficient is 4.1 at 100 K, 8.6 at 200 K, 11.5 at 400 K, 12.1 at 500 K, 12.6 at 700 K and 13.0 at 1000 K, and averages 12.3 from 300 to 1000 K. The modes and the stiffness are kept as at 0 K, so a real crystal's coefficient usually rises further when hot.", "At 300 K the coefficient is the mean Grüneisen parameter, 1.27, times the heat capacity, 2.35 J/(K cm³), over three times the bulk modulus, 94.4 GPa by Reuss's bound, all at the volume that zero-point motion gives at 0 K. The first two multiply to the thermal pressure coefficient, by which the pressure rises at fixed volume: 2.99 MPa/K.", "The lowest third of the modes, at 188 cm⁻¹ on average and with 40% of their kinetic energy on O, have a Grüneisen parameter of 1.41, and add 5.1 × 10⁻⁶/K to the mean coefficient. For the middle third (349 cm⁻¹, 60% on O) those are 1.50 and 4.6, and for the highest (712 cm⁻¹, 71% on O) 0.56 and 0.9.", "If the cell were held, the thermal pressure would grow by 2.54 along a, 3.50 along b and 3.12 along c, in MPa/K. The compliances that turn that into strain, at the volume of 0 K, are S₁₁ = 9.10, S₂₂ = 7.95, S₃₃ = 5.63, S₁₂ = −3.19, S₁₃ = −1.34 and S₂₃ = −1.51 per TPa.", "Zero-point motion changes the static crystal's volume by +0.96%, and warming to 300 K by a further +0.53%. That takes the bulk modulus from the static crystal's 98.8 GPa to 91.9. The heat capacity at 300 K is 17.9 J/(K·mol of atoms) at constant volume, and 18.1 at constant pressure."]}, "run_times": {"this_calculation": ["The learned potential PET-OMat, relaxation (28 atoms): 10 s on 4 vCPUs (AMD EPYC).", "The learned potential PET-OMat, relaxation, and quasi-harmonic phonons in supercells (28-atom unit cell): 9.0 min on 4 vCPUs (AMD EPYC).", "Together these used 37 vCPU-minutes."]}}